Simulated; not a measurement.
{"formula": "TlPuVCl6", "space_group": "P-31c", "property": "Bader charges", "method": {"name": "r²SCAN+U (U = 1 eV on Pu and 1 eV on V), with Bader's analysis of the density", "program": "our DFT code", "known_error": "In our tests on over 100 crystals, our DFT code's and VASP's mean charges of an element differed by 0.01 e in the median, and by about 0.3 e at most, in perchlorates, where our DFT code's match a calculation with all the electrons."}, "notes": ["A Bader charge is not an oxidation state: in a salt it's usually smaller, and in an alloy it also counts how the atoms share the space.", "Our own script averages the atoms' charges, and gives any maximum of the density on a bond between two like atoms of a non-metal or metalloid to those atoms.", "The values leave out spin–orbit coupling.", "The remaining notes are on the crystal's structure and ground state.", "In our tests on five chlorides and bromides, the gap in r²SCAN with a U was up to 1.5 eV too narrow.", "r²SCAN+U can choose the wrong magnetic order, or give one to a crystal that really has none."], "caution": "The crystal's structure or ground state is in some doubt; see the notes after the results.", "values": {"mean_charges_e": {"Tl": 0.81, "Pu": 2.07, "V": 1.46, "Cl": -0.72}, "mean_basin_volumes_Å3": {"Tl": 34.2, "Pu": 20.7, "V": 11.5, "Cl": 33.2}}, "structure": {"cell": {"a": 6.823, "c": 13.94}, "sites": [["Tl", "2b", 0, 0, 0], ["Pu", "2c", "1/3", "2/3", 0.25], ["V", "2d", "2/3", "1/3", 0.25], ["Cl", "12i", 0.0253, 0.3777, 0.6446]], "relaxed_in": "r²SCAN+U (U = 1 eV on Pu and 1 eV on V)", "starting_structure": "a calculated one from the Alexandria database"}, "ground_state": {"method": "r²SCAN+U", "program": "our DFT code", "energy_above_hull_meV_per_atom": 38, "magnetic_order": "antiferromagnetic"}, "notes_on_the_results": {"notes": ["The basins leave out 5% of the cell, where the density is under 0.001 electrons per bohr³.", "The remaining notes are on the crystal's structure and ground state.", "The ground state's moments on plutonium are the spins alone, without the orbital moments that spin–orbit coupling brings. The real moments on plutonium, and their order, may be quite different, or they may vanish.", "An order of the f orbitals shifts atoms by up to 0.02 Å, which is averaged out in the structure that is given.", "The ground state's band edges weren't searched for again with spin–orbit coupling, so its gap with that may be too wide."]}, "run_times": {"this_property": ["Our DFT code, r²SCAN+U single point with Bader charges (36 atoms, 32 k-points, spin-polarised): 2.0 min on 16 vCPUs (Intel Xeon)."]}}